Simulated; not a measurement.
{"fragment": "Rh(C2H4)2Cp", "formula": "RhC9H13", "covered_by": "H*, 8 in the cell, or 5.1 a nm²", "abbreviations": {"Cp": "cyclopentadienyl, C5H5"}, "face": "Rh(111)", "about": "Part of a network of reactions for the thermal atomic layer deposition of Rh on itself. The slab was cut from the crystal at rev-vdW-DF2's lattice (a = 3.811 Å), and is 6.6 Å thick, with its lowest 50% of atoms held. In rev-vdW-DF2's tests of this slab with Cl, CO and an adatom, a finer k-mesh than the energies' moved an energy of adsorption by up to 0.01 eV (0.6%), a wider cell (where the site was the same) by 0.04 eV (2.1%), and more held layers by 0.06 eV (3.0%), where the percentages are of those energies' mean size. The clean slab has no moment in rev-vdW-DF2, but r²SCAN+rVV10 has a magnetic state that is 3 meV an atom lower, which isn't used.", "method": "Plane-wave PAW DFT in our DFT code. rev-vdW-DF2 made the structures and vibrations, from starts that learned potentials proposed, and r²SCAN+rVV10, optB88-vdW and RPBE are single points on those structures. optB88-vdW is close kin to rev-vdW-DF2, so their agreement shows little. RPBE has no dispersion, so it binds large fragments too weakly, to the slab and to each other. A star marks what is adsorbed. Energies are electronic, with no zero-point energy unless they say so. PET-MAD ran with D3 dispersion. The slab is Rh100, with its lowest 50 atoms held, in a cell of 1.57 nm² by 27.5 Å, with a dipole correction. Its k-mesh is 2×2 shifted for structures and 3×3 for energies, which are extrapolated from a Gaussian smearing of 0.2 eV. Each energy had a search for lower electronic states. rev-vdW-DF2's also tested for a magnet, and the other methods have spin only where it found one. In a bond or a structure the slab's atoms are marked (s) and the layer's (l), and z is from the slab's highest atom under the layer alone. Atoms count as bonded within 1.22 times the sum of their covalent radii plus 0.1 Å, and hollows of different stacking aren't told apart. Wavenumbers are with the slab held still, so by the reduced mass the stretch of a bond to one of its atoms is too low, by up to about half where that atom is much the lighter. The layer is held still too, so the stretch of a heavy atom's bond to one of its light atoms can be several times too low. The layer's copies are spectators, and whatever the equation names is added to them. Every structure has that same count, which stay whole on the slab but are arranged anew, and its energy is taken against the layer alone, as its own search arranged it, which needn't be the lowest way. What is added can squeeze the spectators into the rest of a small cell, which can cost more than on a wide face at this coverage. Only a metal atom that is added, bare or in a complex, may bond to spectators, and not if one of its ligands is their like. Any other bond to one counts as another species, and so as another step. Whether such a layer would form, or last at a process's temperature, isn't tested here.", "the_layer_alone_in_rev-vdW-DF2": {"copies_by_their_bonds": {"H to 3 Rh": 8}}, "known_errors": ["Against 9 binding energies of H, O and small molecules on Ru, Rh and Ir, derived from measurements, the mean absolute error was 0.33 eV (29% of the mean size) in rev-vdW-DF2, 0.49 (43%) in r²SCAN+rVV10, 0.33 (29%) in optB88-vdW and 0.29 (25%) in RPBE. In rev-vdW-DF2, all of them were too strong. RPBE's error is mostly that of NH₃ and two alkanes, which it binds too weakly or not at all. In rev-vdW-DF2, 7 differences between them of over 0.2 eV (0.61 on average) were 25% off, and 100% had the right sign. So rev-vdW-DF2 missed our pass mark (0.2 eV and 25%, with differences under 50% off and 85% right in sign). Trends between faces are barely tested. No measured case had a halogen, a precursor or a large ligand, or was on Mo or a compound.", "In all 26 whole reactions that were checked against tabulated enthalpies (of metal halides, carbonyls and RuO₄), all four methods put the way from the gaseous precursor to the film too far uphill, by a mean 1.6 to 1.9 eV a molecule (47% to 57% of the mean size). Their spread doesn't show this error, and how it's shared among the steps is unknown.", "That check is of clean faces. Among spectators only two values were checked, water's binding among O on Ru and CO's barrier to burning among O on Rh (with 0.44 of a layer, against the measured 0.5), and the mean absolute error was 0.18 eV (20% of the mean size) in rev-vdW-DF2, 0.33 (37%) in r²SCAN+rVV10, 0.18 (21%) in optB88-vdW and 0.27 (30%) in RPBE. These are too few for a pass.", "A lower arrangement may exist. A fragment that is no step's reactant has seldom had such a start.", "Of 161 random states and tops on covered faces, a search twice as long from another seed found one lower by over 0.1 eV for 29 (18%), by 1.12 eV at most, and only a higher one for 25. It found one for 1 of the 2 that had none.", "In 14 random cases with no spin in the narrower cells, VASP's r²SCAN+rVV10 gave the saddles' heights over their two ends within 0.008 eV of this program's on average (1.0% of their mean size), and 0.04 eV at worst."], "search": "The learned potential PET-MAD relaxed 56 starts, and then 32 changes to the lowest. The starts brought the free molecule down onto the layer or into a hole in it, or took its poses from the clean face, so a lower form may lie behind a barrier. Another learned potential relaxed the lowest again. DFT relaxed 5 of the proposed structures.", "reaction": "Rh(C2H4)2Cp(g) → Rh(C2H4)2(Cp)*", "its_energy_eV": {"covered": {"rev-vdW-DF2": -1.35, "r²SCAN+rVV10": -1.74, "optB88-vdW": -1.32, "RPBE": 0.39, "range": "2.13 eV, 178% of their mean size (0.42 eV without RPBE)", "signs": "differ, but only by RPBE's"}, "clean": {"rev-vdW-DF2": -1.41, "r²SCAN+rVV10": -1.77, "optB88-vdW": -1.38, "RPBE": 0.27}}, "rise_from_the_clean_face_eV": {"rev-vdW-DF2": 0.05, "r²SCAN+rVV10": 0.03, "optB88-vdW": 0.06, "RPBE": 0.13, "range": "0.10 eV, of values near zero (0.03 eV without RPBE)", "signs": "too near zero to tell"}, "in_rev-vdW-DF2": {"bonded": "C to 1 Rh (×5)", "bonded_on_the_clean_face": "C to 1 Rh (×5)", "bonds_to_the_slab_Å": {"C14–Rh(s)": [2.3], "C16–Rh(s)": [2.17], "C18–Rh(s)": [2.33], "C20–Rh(s)": [2.24], "C22–Rh(s)": [2.21]}, "own_bonds_Å": {"Rh1–C2": 2.12, "Rh1–C5": 2.13, "C2–C5": 1.41, "Rh1–C8": 2.13, "Rh1–C11": 2.13, "C8–C11": 1.41, "Rh1–C14": 2.31, "Rh1–C16": 2.38, "C14–C16": 1.48, "Rh1–C18": 2.27, "C16–C18": 1.48, "Rh1–C20": 2.37, "C18–C20": 1.47, "Rh1–C22": 2.39, "C14–C22": 1.47, "C20–C22": 1.47}, "bader_charge_e": 0.15, "bader_charges_e": {"Rh1": 0.51, "C2": -0.08, "C5": -0.08, "C8": -0.08, "C11": -0.08, "C14": -0.16, "C16": -0.13, "C18": -0.17, "C20": -0.13, "C22": -0.13}, "work_function_eV": {"the_layer_alone": 5.48, "with_it": 4.17}, "wavenumbers_cm-1": "33 40 41 78 86 98 102 117 166 192 203 237 290 300 304 390 411 442 475 483 519 671 692 700 739 756 781 792 799 803 845 855 886 900 904 913 935 948 957 965 968 990 997 1181 1185 1203 1207 1208 1228 1238 1308 1313 1422 1429 1486 1496 3013 3016 3022 3023 3033 3085 3086 3088 3096 3100 3108 3111 3112", "to_the_nearest_spectators_Å": ["H19–H(l) 2.47", "H15–H(l) 3.06", "H19–H(l) 3.15"], "structure_Å": "Rh1 0.00 0.00 4.15; C2 -1.39 0.72 5.57; H3 -2.01 1.49 5.10; H4 -0.90 1.03 6.50; C5 -1.65 -0.64 5.34; H6 -1.36 -1.40 6.07; H7 -2.45 -0.94 4.66; C8 1.59 0.57 5.43; H9 2.43 0.89 4.82; H10 1.28 1.31 6.18; C11 1.32 -0.80 5.62; H12 0.79 -1.13 6.51; H13 1.95 -1.56 5.15; C14 1.18 0.32 2.18; H15 2.18 0.66 2.41; C16 -0.01 1.20 2.10; H17 -0.01 2.22 2.52; C18 -1.18 0.30 2.23; H19 -2.19 0.64 2.46; C20 -0.73 -1.09 2.17; H21 -1.32 -1.95 2.49; C22 0.74 -1.08 2.15; H23 1.35 -1.93 2.47; Rh(s) 1.34 -0.59 0.08; Rh(s) -0.03 1.75 0.00; Rh(s) -1.39 -0.60 0.09; H(l) -4.11 0.94 0.94; H(l) 2.65 3.31 0.94; H(l) -2.70 3.35 0.95"}, "run_times": ["a search for a fragment's layers with the learned potential PET-MAD (137 atoms): 1,607 s on 16 vCPUs (AMD EPYC).", "anneals by molecular dynamics, and relaxations with a learned potential, and not DFT (108 atoms): 67 s on one shared H100.", "relaxations with a learned potential, and not DFT, 2 runs (108 to 131 atoms): 1 to 2 s each on one shared H100.", "rev-vdW-DF2 relaxation of a slab in our DFT code, 9 runs (108 to 131 atoms): 54 to 1,786 s each on 16 vCPUs (AMD EPYC, Intel Xeon).", "rev-vdW-DF2 single point on a slab in our DFT code, with a search for lower electronic states, 5 runs (108 to 131 atoms): 49 to 1,664 s each on 16 vCPUs (AMD EPYC).", "a search for a fragment's poses with the learned potential PET-MAD (123 atoms): 1,338 s on 16 vCPUs (AMD EPYC).", "a search for a fragment's poses among spectators with the learned potential PET-MAD (131 atoms): 418 s on 16 vCPUs (Intel Xeon).", "r²SCAN+rVV10 single point on a slab in our DFT code, with a search for lower electronic states, 2 runs (108 to 131 atoms): 271 to 1,037 s each on 16 vCPUs (AMD EPYC, Intel Xeon).", "optB88-vdW single point on a slab in our DFT code, with a search for lower electronic states, 2 runs (108 to 131 atoms): 90 to 143 s each on 16 vCPUs (AMD EPYC).", "RPBE single point on a slab in our DFT code, with a search for lower electronic states, 2 runs (108 to 131 atoms): 100 to 189 s each on 16 vCPUs (AMD EPYC, Intel Xeon).", "rev-vdW-DF2 force constants of an adsorbate by finite differences in our DFT code, 4 runs (131 atoms): 1,539 to 4,670 s each on 16 vCPUs (AMD EPYC, Intel Xeon)."]}